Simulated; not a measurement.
{"formula": "CrTi2O5", "space_group": "P-1", "property": "refractive index and optical absorption", "method": {"name": "r²SCAN+U by independent particles, moved to HSE06's gap, without excitons, local fields, phonons or spin–orbit coupling", "program": "dft", "known_error": "We have no test on magnets, and in our tests on 54 other crystals with direct gaps over 1.2 eV, it missed the refractive index measured below the gap by 3% on average."}, "notes": ["In a magnet one shift for all transitions is crude, and those within an ion's own shell, which colour many such crystals, are missing.", "HSE06 can hold up moments and open a false gap in a compound that is really a metal, as many with one d electron or a mixed valence are.", "The onsets share the error of HSE06's gap. In our tests on 44 magnetic insulators of 3d metals, HSE06 missed the measured gap, mostly an edge of absorption, by 0.7 eV on average, and was usually too wide.", "The remaining notes are on the crystal's structure and ground state.", "In our tests on oxides, the gap in r²SCAN with a U missed measured ones by 0.5 eV on average, and was about as often too wide as too narrow.", "r²SCAN+U can choose the wrong magnetic order, or give one to a crystal that really has none.", "With a U, an order of the d orbitals can distort a crystal far more than it really does."], "caution": "The crystal's structure or ground state is in some doubt; see the notes after the results.", "structure": {"cell": {"a": 5.026, "b": 5.701, "c": 7.045, "alpha": 70.37, "beta": 89.7, "gamma": 64.17}, "sites": [["Cr", "1a", 0, 0, 0], ["Cr", "1b", 0, 0, 0.5], ["Ti", "2i", 0.36, 0.2704, 0.2731], ["Ti", "2i", 0.3753, 0.2655, 0.7734], ["O", "2i", 0.0485, 0.6176, 0.1532], ["O", "2i", 0.1923, 0.008, 0.2483], ["O", "2i", 0.2553, 0.1692, 0.5427], ["O", "2i", 0.3463, 0.6326, 0.6559], ["O", "2i", 0.4126, 0.8533, 0.9346]], "relaxed_in": "r²SCAN+U (U = 1 eV on Cr and 1.4 eV on Ti)", "starting_structure": "a calculated one from the Materials Project"}, "values": {"refractive_index_at_long_wavelengths": 2.38, "electronic_permittivity": 5.69, "refractive_index_at_589_nm": 2.49, "refractive_index_at_589_nm_by_polarisation": {"at 47° from b": 2.36, "at 25° from c": 2.44, "at 10° from a": 2.66}, "birefringence_at_long_wavelengths": 0.14, "birefringence_at_589_nm": 0.295, "abbe_number": null, "onset_of_direct_absorption_at_1_per_μm_eV": 1.72, "onset_above_band_gap_eV": 0.11, "onset_of_direct_absorption_at_10_per_μm_eV": 2.07, "direct_absorption_at_589_nm_per_μm": 9.1, "efficiency_of_an_ideal_solar_cell_0.5_μm_thick_by_direct_absorption_percent": 27.2}, "ground_state": {"method": "r²SCAN+U", "program": "dft", "energy_above_hull_meV_per_atom": 0, "magnetic_order": "antiferromagnetic", "kind_of_order_is_decided_in_this_method": false}, "notes_on_the_results": {"notes": ["Every transition is moved up by 0.79 eV, which makes the least direct gap 1.63 eV, as in HSE06. That is also its band gap, to within 0.02 eV.", "The transition across r²SCAN+U's least direct gap is forbidden or nearly so: its Kane energy 2|p|²/m is under 0.01 eV. No transition at that point up to 3.0 eV higher has a mean Kane energy of 1 eV.", "Some polarisation reaches 1 per μm at 1.67 eV, and at 1.78 eV all of them do, a spread of 0.11 eV.", "Up to 9 eV, the mean ε₂, smoothed, has a peak of 2.4 at 2.7 eV.", "Light of 589 nm lies above the direct gap, so the index there is the real part of a complex one, which we haven't tested and which can change fast with the wavelength. The mean index doesn't rise from 656 nm to 486, where it is 2.73 and 2.52, so it has no Abbe number.", "Sunlight (AM1.5G) offers 24.9 mA/cm² above the band gap of 1.62 eV, of which a film 500 nm thick on a mirror, with no reflection at its front, absorbs 22.4. With only the radiative loss of a perfect absorber with that gap, a film's efficiency would be 27.2%.", "The remaining notes are on the crystal's structure and ground state.", "The crystal's relaxation began in space group C2/c with 16 atoms in the primitive cell, and didn't keep that symmetry.", "The lowest calculated mixture of competing phases rests on the fitted energy of Cr, with which that metal's compounds are usually off by 0.1 eV for each of its atoms, and seldom by over 0.3. Alloys and other metal-rich compounds of Cr are left out in r²SCAN+U, and one of them might lower the mixture.", "Against the structure on which the magnetic orders were first compared, the lowest one's relaxation strains the crystal by up to 1.0% and shifts atoms by up to 0.09 Å."]}, "run_times": {"this_property": ["HSE06 single point with band energies (32 atoms, 24 k-points, bands at 5 k-points, spin-polarised): 11 min on 16 vCPUs (AMD EPYC).", "r²SCAN+U single point with independent-particle optics, 2 runs (32 atoms, 120 k-points, spin-polarised): 3.9 min (1 k-point for the optics, 99 empty bands) and 23 min (141 empty bands) on 16 vCPUs (AMD EPYC).", "Together these used 10 vCPU-hours."]}}